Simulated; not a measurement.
{"formula": "TmAcWO6", "space_group": "P312", "property": "point defect", "of": {"defect": "interstitial H"}, "method": {"name": "HSE06 supercell at one k-point, with the atoms held where r²SCAN left them after a search in PBEsol, and corrected for its size", "program": "VASP 6.6.1, with our DFT code for the band gap and the permittivities, and pydefect 0.10.1 for the correction", "known_error": "This sort of defect wasn't checked systematically, but donors' levels deeper than 0.1 eV were 0.3 eV from measured ones on average, and anion vacancies' 0.5 eV."}, "notes": ["Charges from +1 to −1 were calculated, in a supercell of 54 atoms whose images lie 9.5 Å apart. There, at one mean-value k-point, away from Γ, VASP relaxed ten defect structures with PBEsol, and then, with r²SCAN, the best at each charge that the defect held. A relaxation stops, often at its first step in the second functional, once it is predicted to gain under 4 meV more in the first or 8 meV in the second, and that gain is counted. One that runs out of steps may have up to 50 meV left. The size correction (after Kumagai and Oba) uses a static permittivity of 22 to 23 by axis.", "Only its likeliest places were calculated, so a lower one may have been missed. Only the nearest neighbours are listed, so longer bonds may be left out.", "The remaining notes are on the crystal's structure and ground state.", "Tm is calculated as trivalent, with its 4f electrons held in the core, so their moment and levels are left out. Its PAW file is pslibrary's, regenerated with an added f projector that was set by agreement with VASP.", "Tm's empty 4f level may really lie below the conduction band, and narrow the gap.", "The gap in r²SCAN is usually too narrow, unless a real 4f level lies inside it.", "With spin–orbit coupling a gap in r²SCAN is usually too narrow, so it needn't be nearer the real one than the gap without.", "The ground state's values with spin–orbit coupling are our DFT code's without it, plus the changes that VASP finds in r²SCAN, since our DFT code can't add it with our PAW files that hold 4f electrons in the core."], "caution": "Some of these results are doubtful; see the notes after them.", "values": {"host_band_gap_eV": 4.68, "stable_charges": [1, 0, -1], "transition_levels": [{"charges": "+1/0", "above_valence_band_eV": 3.89, "below_conduction_band_eV": 0.79}, {"charges": "0/-1", "above_valence_band_eV": 4.32, "below_conduction_band_eV": 0.36}]}, "structure": {"cell": {"a": 5.498, "c": 5.224}, "sites": [["Tm", "1a", 0, 0, 0], ["Ac", "1d", "1/3", "2/3", 0.5], ["W", "1e", "2/3", "1/3", 0], ["O", "6l", 0.3692, 0.0546, 0.7906]], "relaxed_in": "r²SCAN", "starting_structure": "a calculated one from the Alexandria database"}, "ground_state": {"method": "r²SCAN", "program": "our DFT code", "energy_above_hull_meV_per_atom": 65, "magnetic_order_without_4f_moments": "none"}, "notes_on_the_results": {"notes": ["VASP then ran HSE06 on four of the defect's structures and on the perfect cell, with the atoms held. Those are the states that were stable in r²SCAN or might become so, and the hybrid hasn't tested any other charge. The valence-band top is the perfect cell's highest level, moved by r²SCAN's step from its k-point to the true top, and the gap of 4.7 eV is HSE06's by our DFT code. These values leave out spin–orbit coupling, which narrows the ground state's gap by 0.13 eV. The 4f electrons of Tm are held in the core, so any band edge, level or trapping that they would bring is left out.", "As the Fermi level rises through the gap, the defect's charge goes from +1 to 0, then −1. (+1/0) lies 3.89 eV above the valence-band top and 0.79 eV below the conduction-band bottom. (0/−1) lies 4.32 eV above the valence-band top and 0.36 eV below the conduction-band bottom.", "Counting from the valence-band top, the study from r²SCAN's energies, in the same gap, has (+1/0) at 3.58 eV; (0/−1) unsettled at 4.35 eV. That study's energy at a charge of 0 isn't plain r²SCAN's, whose self-interaction tends to spread a carrier. The trapped electron's energy is taken from its orbital, as calculated in the same structure without that carrier.", "At a charge of +1, it has 1 O at 1.00 Å. At a charge of 0, with one unpaired electron and 81% of the atoms' spin on one W, it has 1 O at 0.99 Å. At a charge of −1, it has 2 Tm at 2.28 Å and 6 O at 2.63 Å.", "With self-interaction taken out, the study in r²SCAN traps an electron 1.10 eV from the conduction-band bottom, at a charge of 0. Methods can differ by half an eV or more on such a carrier, even on one structure.", "In the study in r²SCAN, the last electron at a charge of −1 is bound hardly more deeply, if at all, than one that traps itself in the perfect crystal, which gains 0.66 eV with its self-interaction avoided. So it may belong or pass to the host, and that charge may not be stable. In such a compound of W, HSE06's gap may be too wide as well as too narrow, and the levels' depths err with it.", "The remaining notes are on the crystal's structure and ground state.", "The ground state's band edges weren't searched for again with spin–orbit coupling, so its gap with that may be too wide."]}, "run_times": {"this_property": ["Our DFT code, r²SCAN single point (9 atoms, 81 k-points): 8 s on 4 vCPUs (Intel Xeon).", "Our DFT code, HSE06 single point with band energies (9 atoms, 4×4×4 k-mesh, bands at 1 k-point): 1.9 min on 16 vCPUs (Intel Xeon).", "Our DFT code, r²SCAN single point with band energies (9 atoms, 150 k-points, bands at 4 k-points): 15 s on 4 vCPUs (Intel Xeon).", "Our DFT code, r²SCAN DFPT Γ-point phonons, permittivity and Born charges with their ground state (9 atoms, 81 k-points, 160-point k-mesh for the field's response in a reduced basis, 432-point k-mesh for the sum of the electric susceptibility): 3.6 min on 16 vCPUs (Intel Xeon).", "pydefect, finite-size charge corrections, 17 runs: 2 to 4 s each on 4 vCPUs (AMD EPYC), summing to 51 s.", "Its runs, timed or not, include those on the perfect crystal, and the semilocal search for the defect's structures."]}}